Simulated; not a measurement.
{"film": "amorphous In–Ga–Zn oxide (In:Ga:Zn = 1:1:4)", "defect": "one added H", "series": "Added H atoms in amorphous In–Ga–Zn oxide (In:Ga:Zn = 1:1:4), from site to site", "method": "Plane-wave PAW DFT in our DFT code, at the one k-point (¼, ¼, ¼) and at the film's own fixed lattice. r²SCAN found the structures, with the middle of a smooth cutoff at 330 eV in the searches and then at 540 eV. HSE06, DD-PBE0 and HISS are single points at those structures, at 510 eV. DD-PBE0 has 1/ε∞ = 0.272 of exact exchange, by the film's calculated ε∞, and HISS is a double range-separated hybrid. An even number of electrons was relaxed without spin, and then tested for a lower magnetic state in r²SCAN, but in the hybrids only at saddles with a narrow gap. \"HSE06, relaxed\" is no single point, but has each structure converged again in HSE06. At each charge DFT relaxed starting structures about the site, and for a full shell that stayed there a learned potential proposed more. The lowest form at the site was taken, which needn't be the lowest in the cell. Where hops were searched, it then settled, step by step, into any lower minimum that it reaches with its electrons kept, either over less than 0.2 eV or, if that minimum is no hop away, by a way no higher than its lowest hop. Values are for the settled form unless they say otherwise. H was searched throughout one sphere, of radius 3.5 Å about an O, so its forms lie at different places. At +1 it's a hydroxyl. At −1 it was searched as H⁻ on metal, and separately as a hydroxyl beside two electrons that metals trap within 4.2 Å of the H, and a level takes the lower of those in each method unless it says otherwise. That second search mostly began by drawing two metals together as the O between them made way. It had no learned potential, hops or settling, so how fast its form arises is unknown, and charge 0 wasn't started from it. A formation energy has the Fermi level at the conduction edge, counts O from ½O₂ and H from ½H₂ at rest, and has Kumagai and Oba's correction for a charge's images. A level (q/q′) is the Fermi level at which those charges tie. Levels are counted from the same method's conduction edge in the perfect cell, with its atoms at rest, so a negative one is in the gap and a positive one in the band. That edge is at Γ, from a 2×2×2 mesh. Electrons that spread over more than a quarter of the atoms are the band's, and give no value. Atoms' shares and charges, lengths and harmonic wavenumbers are r²SCAN's. A free energy adds the ideal gas and three modes for each atom that comes or goes, and no other change in the film's vibrations or edges. To see whether the glass itself had relaxed, each full shell's form was undone, with any missing O put back in the best of up to 25 holes. A form one hop away wasn't, and may include such a gain. It's the end of one of the lowest few hops, and others may end lower. In, Ga and Zn count as bonded to O within 2.65, 2.35 and 2.5 Å, and to H within 2.45, 2.2 and 2.25. A bond to O is broken or made if it passes that by 0.15 Å on both sides. Coordinates are in Å from the O, the vacant site, the H or the middle of two H.", "film's_making": "The film is modelled by 6 cubic, periodic and stoichiometric cells of 156 atoms, with no surface and no hydrogen of their own. A learned potential cooled each from a melt, at 10 K/ps from 1,900 to 700 K, at no pressure. 2 more of this film's cells were dropped for beginning to crystallise. r²SCAN relaxed the cells to zero pressure, though a cube keeps a shear stress of about 1 GPa, and aged them: it put a vacancy (neutral, and +2) or a proton at each O, or a hydride beside each metal atom, relaxed, undid that and relaxed again, and kept any form that was over 0.04 eV lower with no O–O or metal–metal bond. A wider search can still find lower ones. A sputtered or ALD film isn't made so, and its structure may differ.", "known_errors": "At 34 sites r²SCAN's search was repeated with twice the effort and another seed. Of their 60 forms, 49 kept their energy within 0.05 eV. Seven came out lower, by up to 0.4 eV (about 30% of r²SCAN's gap), and four higher, by up to 0.75. Forms in five compositions were relaxed again in cells eight times as large, in r²SCAN at the lower cutoff and with no new search. Some bare vacancies then gave their electrons to the band, and fell by 0.4 to 1.5 eV (30% of r²SCAN's gap or more), so the small cell can hold forms that a film wouldn't. They were all three neutral ones whose filled level lay within 0.3 eV of the conduction edge, three of 13 from there to 0.7, and seven of nine at +1 within 0.6, but none of 13 deeper forms. With electrons kept at the defect, 39 levels moved by 0.05 eV (root mean square; 4% of that gap), and 81 formation energies by 0.06, but 20 others, in which more than five atoms move over 0.5 Å, by 0.18 (15%). At the same structures, 16 r²SCAN levels differed in VASP by 0.04 eV, and 40 formation energies by 0.07 (root mean squares; 3 and 5% of the gap). From each method's conduction edge, 29 levels lay on average 0.57 eV higher in r²SCAN than in the RPA with G₀W₀'s edge, and 0.40 higher in HSE06 (19 and 14% of G₀W₀'s gap). DD-PBE0's and HISS's differed from the RPA's by 2 and 5% of it (root mean squares), though their gaps are 17% wider. Those tests were made before the hydroxyl was searched at −1. With about twice the starts its energy stayed within 0.05 eV at 17 of 24 sites, fell at six, by up to 0.3 eV (about 25% of r²SCAN's gap), and rose at one, by 0.4. A site then also starts from the whole cell's other minima, which lowered about one in eight, by a median of 0.3 eV and up to 1.2. Others may be missed by as much. In cells eight times as large, 20 forms with two electrons trapped beside one H were relaxed again too. Five of the nine whose filled level lay over r²SCAN's conduction edge or within 0.3 eV of it gave them to the band, but none of 11 deeper ones. With their electrons kept, their levels moved by 0.05 eV (root mean square; 3% of r²SCAN's gap). With the hydroxyl, 13 r²SCAN levels differed in VASP by 0.02 eV (2% of the gap), and 11 lay on average 0.57 eV over the RPA's, HSE06's 0.36 over, DD-PBE0's 0.04 under and HISS's 0.06 over (19, 12, 1 and 2% of G₀W₀'s gap). The correction for images puts its whole charge at the H, which by a model of two point charges lowers its level by about 0.02 eV.", "lab_check": "We found no measured thermodynamic level or formation energy of this defect in an amorphous film, so those and their trends with composition are unchecked. r²SCAN and HSE06 make H a shallow donor in crystalline ZnO, In₂O₃ and β-Ga₂O₃, as H or muonium is observed to be, while DD-PBE0 and HISS put its (+1/−1) level 0.3 eV under β-Ga₂O₃'s conduction edge. In dense amorphous InGaZnO₄ each method makes the lowest H⁺ stabler than the lowest H⁻ up to the conduction edge, in all eight cells, and in HSE06 no neutral atom was stable at any of 58 sites, as measured carriers and muons imply. A hydroxyl beside two trapped electrons, which was searched after that check, is stabler than the cell's lowest H⁺ at the edge in one of them in DD-PBE0 and HISS, and in none in r²SCAN or HSE06. With no bar set, H⁻'s filled level there (at the 50 or so sites where it stood out from the valence band) was on average 27% shallower in HSE06 than a measured state that grows with H but may be OH's, and 3 to 6% deeper in HISS and DD-PBE0. Five of hydrogen's harmonic wavenumbers in crystalline ZnO and In₂O₃ were 5.3% from measured ones in r²SCAN (root mean square, with the stretches' anharmonicity taken out), which just misses our bar of 5%. HSE06's gap of amorphous InGaZnO₄ is 21% under measured ones, and DD-PBE0's and HISS's are 8 to 9% over.", "cell": {"atoms": "In12 Ga12 Zn48 O84", "side_Å": 12.49, "film's_density_g/cm³": 5.7}, "site": "cell 1, site 83, an O that was chosen at random, apart from its cell's others", "cell's_gap_eV": {"r²SCAN": 1.2, "HSE06": 2.38, "DD-PBE0": 3.29, "HISS": 3.28, "HSE06, relaxed": 2.43}, "calculated_static_permittivity_in_the_correction": 12.2, "charges": [{"charge": "+1", "starting_structures": "55, of which 19 went to another place or bonding", "hydrogen_is": "a hydroxyl", "hydrogen": [{"nearest_O_Å": 1.01, "next_O_Å": 1.62, "between_those_O_Å": 2.62, "nearest_O's_metals": "Ga at 1.88 Å (4 O), Zn at 2.05 Å (5 O), Zn at 2.24 Å (5 O)", "Bader_charge_e": 0.63}], "from_the_chosen_site_Å": 2.99, "film's_change": {"furthest_move": "Zn by 1.15 Å", "move_over_0.5_Å": "1 Zn and 3 O", "bonds_broken": "1 In–O and 1 Zn–O", "bonds_made": "2 Zn–O"}, "atoms_within_3.5_Å_xyz": "H 0.00 0.00 0.00; O 0.64 -0.25 0.74; O -1.19 0.50 -0.98; Zn 0.06 1.31 1.95; Ga 0.63 -2.12 0.95; Ga -2.06 -1.13 -1.41; Zn 2.65 0.67 0.38; O -2.07 0.92 1.74; O 0.98 -2.79 -0.73; O 0.00 2.97 0.83; O -1.11 -2.51 1.41; Zn 0.42 2.93 -1.09; O 2.27 2.05 -1.09; In -2.97 1.32 -0.08; O 1.34 -0.79 -2.88; Zn -1.21 1.05 -2.87; O 2.10 1.74 1.87; Zn -2.53 -1.07 1.87; O 3.24 -0.86 -0.65; O -3.29 -0.93 -0.06", "H's_wavenumbers_cm⁻¹": [2859, 1236, 968], "formation_energy_eV": {"r²SCAN": -0.89, "HSE06": -0.7, "DD-PBE0": -0.31, "HISS": -0.26, "HSE06, relaxed": -0.68}, "of_which_the_images'_correction_in_r²SCAN_eV": 0.11, "to_add_for_a_free_energy_eV": {"for its H, against 0.05 bar of H₂": {"100 °C": 0.43}}}, {"charge": "0", "searched_without": "any start from the hydroxyl beside trapped electrons, which with one electron may be a form too, and the lowest", "starting_structures": "3, of which 1 trapped their charge elsewhere in the film and 2 gave electrons to the conduction band", "no_form": "r²SCAN found none here, and the hybrids weren't tried."}, {"charge": "−1", "searched_as": "H⁻ on metal", "starting_structures": "45, of which 6 went to another place or bonding and 9 gave electrons to the conduction band", "hydrogen_is": "H on metal", "hydrogen": [{"nearest_O_Å": 2.457, "its_metals": "Ga at 1.53 Å (3 O)", "Bader_charge_e": -0.39}], "from_the_chosen_site_Å": 2.35, "film's_change": {"furthest_move": "O by 0.92 Å", "move_over_0.5_Å": "2 O", "bonds_broken": "1 Ga–O and 1 Zn–O", "bonds_made": "1 Ga–O and 2 Zn–O"}, "atoms_within_3.5_Å_xyz": "H 0.00 0.00 0.00; Ga -1.36 -0.42 -0.56; Ga 1.04 -1.18 1.70; O 1.39 0.59 1.94; Zn 0.08 1.90 1.56; O 1.43 -2.03 0.07; O -0.83 2.33 -0.26; O -0.71 -1.65 2.15; O -1.47 -2.26 -0.77; O -1.72 0.16 -2.29; O -2.81 -0.02 0.56; O 1.78 -0.12 -2.29; Zn -0.86 1.91 -2.18; Ga 2.64 -1.23 -1.08; Zn -2.20 -0.26 2.52; O -1.73 1.77 2.40; Zn 0.28 -3.44 -0.53", "H's_wavenumbers_cm⁻¹": [2045, 825, 606], "highest_filled_Kohn–Sham_level_with_over_8%_on_H,_where_near_or_over_the_valence_edge_eV": {"HSE06": -2.23, "DD-PBE0": -3.14, "HISS": -2.91, "HSE06, relaxed": -2.26}, "formation_energy_eV": {"r²SCAN": 1.21, "HSE06": 1.08, "DD-PBE0": 0.69, "HISS": 0.75, "HSE06, relaxed": 1.05}, "of_which_the_images'_correction_in_r²SCAN_eV": 0.12, "to_add_for_a_free_energy_eV": {"for its H, against 0.05 bar of H₂": {"100 °C": 0.33}}}, {"charge": "−1", "searched_as": "a hydroxyl beside two trapped electrons", "starting_structures": "87, of which 8 went to another place or bonding, 33 gave electrons to the conduction band and 1 trapped their charge elsewhere in the film", "hydrogen_is": "a hydroxyl", "hydrogen": [{"nearest_O_Å": 0.976, "next_O_Å": 1.95, "between_those_O_Å": 2.57, "nearest_O's_metals": "Ga at 1.89 Å (4 O), Zn at 2.05 Å (3 O), Zn at 2.26 Å (5 O)", "Bader_charge_e": 0.61}], "trapped_electrons": {"of_the_highest_filled_level": "In with 4 O has 21% (and gains 0.66 e), Zn with 3 O has 18% (and gains 0.41 e)", "closest_of_those_metals": "In–Zn at 2.58 Å, against 3.40 in the perfect film"}, "from_the_chosen_site_Å": 2.73, "film's_change": {"furthest_move": "O by 2.02 Å", "move_over_0.5_Å": "5 O, 4 Zn, 1 Ga and 1 In", "bonds_broken": "1 In–O and 2 Zn–O", "bonds_made": "4 Zn–O"}, "atoms_within_3.5_Å_xyz": "H 0.00 0.00 0.00; O -0.82 0.06 -0.52; O 1.71 -0.17 -0.92; Zn 0.34 -0.93 -2.19; Zn -1.25 2.06 -0.52; Ga -2.39 -0.56 0.33; O 0.84 0.33 2.49; O 1.10 -2.20 1.17; Ga 2.48 -1.38 0.22; O 0.48 2.83 -0.86; O -1.97 -2.36 0.30; In 2.52 1.70 -0.89; Ga 0.74 -1.43 2.83; Zn -0.20 -3.45 0.49", "H's_wavenumbers_cm⁻¹": [3552, 885, 780], "trapped_electrons'_Kohn–Sham_level_eV": {"r²SCAN": -0.28, "HSE06": -0.93, "DD-PBE0": -1.75, "HISS": -1.45, "HSE06, relaxed": -0.97}, "formation_energy_eV": {"r²SCAN": 0.81, "HSE06": 0.53, "DD-PBE0": 0.14, "HISS": 0.22, "HSE06, relaxed": 0.51}, "of_which_the_images'_correction_in_r²SCAN_eV": 0.09, "relaxed_at_+1,_in_r²SCAN_at_the_lower_cutoff": {"over_the_form_given_at_+1_eV": 0.14, "film's_furthest_atom_from_its_first_place_Å": 1.15}}], "level_(+1/−1)_from_the_conduction_edge_eV": {"r²SCAN": 0.85, "HSE06": 0.62, "DD-PBE0": 0.23, "HISS": 0.24, "HSE06, relaxed": 0.59}, "that_level_with_each_form_at_−1_eV": {"searched as H⁻ on metal": {"r²SCAN": 1.05, "HSE06": 0.89, "DD-PBE0": 0.5, "HISS": 0.51, "HSE06, relaxed": 0.86}, "searched as a hydroxyl beside two trapped electrons": {"r²SCAN": 0.85, "HSE06": 0.62, "DD-PBE0": 0.23, "HISS": 0.24, "HSE06, relaxed": 0.59}}, "stable_charge_at_the_conduction_edge,_before_any_hop": {"r²SCAN": "+1", "HSE06": "+1", "DD-PBE0": "+1", "HISS": "+1", "HSE06, relaxed": "+1"}, "those_methods_agree_on_it": true, "notes": ["At charge +1, the film doesn't go back once the defect is undone, but in r²SCAN stays 0.28 eV over where it began.", "In the second form at −1, in r²SCAN, the highest filled level lies over the conduction edge or within 0.3 eV of it, so in a larger cell the band may take its electrons.", "In the second form at −1, the film doesn't go back once the defect is undone, but in r²SCAN stays 1.81 eV over where it began."], "note_on_the_runs": "A run of rough relaxations has up to four, with the time of all and the steps of the longest.", "run_times": ["rough r²SCAN relaxations of a search, in our DFT code, 32 runs (156 to 157 atoms): 53 to 494 s each on 8 vCPUs (AMD EPYC, Intel Xeon).", "relaxations with a learned potential, and not DFT, 2 runs (157 atoms): 4 to 5 s each on one shared H100.", "r²SCAN relaxation and single point, in our DFT code, 6 runs (156 to 157 atoms): 211 to 474 s each on 8 vCPUs (AMD EPYC, Intel Xeon).", "single points in HSE06, DD-PBE0, HISS, with the search for lower states, in our DFT code, 3 runs (156 to 157 atoms): 35 to 50 s each on one H200.", "HSE06 relaxation and single point, in our DFT code, 3 runs (156 to 157 atoms): 19 to 27 s each on one H200.", "r²SCAN force constants by finite differences, in our DFT code, 3 runs (157 atoms): 319 to 470 s each on 8 vCPUs (AMD EPYC, Intel Xeon).", "the molecule H₂ in each method, in our DFT code (2 atoms): 51 s on one H200.", "rough r²SCAN relaxations of a search, in our DFT code, 25 runs (156 to 157 atoms): 118 to 2,552 s each on 4 vCPUs (AMD EPYC, Intel Xeon).", "single points in HSE06, DD-PBE0, HISS, with the search for lower states, in our DFT code (157 atoms): 56 s on one H100.", "HSE06 relaxation and single point, in our DFT code (157 atoms): 28 s on one H100.", "rough r²SCAN relaxations of a search, in our DFT code (156 atoms): 11 s on one H200.", "r²SCAN relaxation and single point, in our DFT code (156 atoms): 15 s on one H200.", "single points in r²SCAN, HSE06, DD-PBE0, HISS, with the search for lower states, in our DFT code (156 atoms): 98 s on one H200.", "single points in HSE06, with the search for lower states, in our DFT code (156 atoms): 32 s on one H200."]}